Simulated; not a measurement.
{"formula": "Sc3CuAl3Sn2", "space_group": "P-62m", "property": "Bader charges", "method": {"name": "r²SCAN, with Bader's analysis of the density", "program": "our DFT code", "known_error": "In our tests on over 100 crystals, our DFT code's and VASP's mean charges of an element differed by 0.01 e in the median, and by about 0.3 e at most, in perchlorates, where our DFT code's match a calculation with all the electrons."}, "notes": ["A Bader charge is not an oxidation state: in a salt it's usually smaller, and in an alloy it also counts how the atoms share the space.", "Our own script averages the atoms' charges, and gives any maximum of the density on a bond between two like atoms of a non-metal or metalloid to those atoms.", "Electrons between the atoms, as in an electride, count as an atom's unless the density has a maximum there.", "The values leave out spin–orbit coupling."], "structure": {"cell": {"a": 7.052, "c": 4.042}, "sites": [["Sc", "3f", 0.3841, 0, 0], ["Cu", "1a", 0, 0, 0], ["Al", "3g", 0.7743, 0, 0.5], ["Sn", "2d", "1/3", "2/3", 0.5]], "relaxed_in": "r²SCAN", "starting_structure": "a calculated one from the Alexandria database"}, "values": {"mean_charges_e": {"Sc": 1.46, "Cu": -2.25, "Al": 0.68, "Sn": -2.09}, "mean_basin_volumes_Å3": {"Sc": 12.4, "Cu": 24.0, "Al": 14.4, "Sn": 34.8}}, "ground_state": {"method": "r²SCAN", "program": "our DFT code", "energy_above_hull_meV_per_atom": 41, "magnetic_order": "none"}, "run_times": {"this_property": ["Our DFT code, r²SCAN single point with Bader charges (9 atoms, 588 k-points): 30 s on 4 vCPUs (AMD EPYC)."]}}